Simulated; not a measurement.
{"series": "Splitting the dimer of M(NEtMe), in the gas", "what_changes": "the central atom, M", "about": "These values are gathered from the members' own records, and the series may have further members that aren't given here. A pair of members is compared in the methods that have both. The methods disagree on it if two put it in opposite orders, each by more than any stated margin, and it's otherwise too close to tell if one is within that margin. Signs are counted likewise. A percentage is null where the mean size is within the margin. Agreement between methods doesn't show that they're right.", "quantities": [{"quantity": "the reaction's enthalpy at 298 K, in kJ/mol", "methods_and_checks": ["Single points, in Gaussian bases, on PBE0-D3(BJ) structures, with shared vibrational and spin–orbit terms. CCSD(T) is in a triple-zeta basis, with MP2's correction to quadruple zeta. A member may never have been made. The check that follows covers only the members that are marked as within it. On 20 measured enthalpies of splitting dimers (halides of Li, Na, K, Al, Ga, In, Sn and Fe, and Al2Me6), ωB97M-V is off by a mean of 5 kJ/mol (3.1%), and passes the marks that were set beforehand."], "members": [{"member": "Li(NEtMe)", "note": "The dimer is bridged by 2 NEtMe.", "ωB97M-V": 223.4, "PBE0-D3(BJ)": 229.8, "r²SCAN-D4": 214.9, "ωB97M(2)": 223.8, "CCSD(T)": 226.3}, {"member": "Cu(NEtMe)", "note": "The dimer is bridged by 2 NEtMe.", "ωB97M-V": 251.6, "PBE0-D3(BJ)": 245.2, "r²SCAN-D4": 251.5, "ωB97M(2)": 276.2, "CCSD(T)": 275.7}, {"member": "Ag(NEtMe)", "note": "The dimer is bridged by 2 NEtMe.", "ωB97M-V": 210.1, "PBE0-D3(BJ)": 192.2, "r²SCAN-D4": 191.3, "ωB97M(2)": 215.3, "CCSD(T)": 207.4}, {"member": "Ga(NEtMe)", "note": "The dimer is bridged by 2 NEtMe.", "ωB97M-V": 87.5, "PBE0-D3(BJ)": 86.3, "r²SCAN-D4": 89.3, "ωB97M(2)": 89.0, "CCSD(T)": 92.6}, {"member": "In(NEtMe)", "note": "The dimer is bridged by 2 NEtMe.", "ωB97M-V": 117.8, "PBE0-D3(BJ)": 109.9, "r²SCAN-D4": 115.1, "ωB97M(2)": 118.3, "CCSD(T)": 121.2}], "agreement": {"margin": 4.0, "all methods": {"on_each_member's_sign": {"agree": 5, "disagree": 0}, "on_each_pair's_order": {"agree": 10, "disagree": 0}}, "PBE0-D3(BJ) against ωB97M-V": {"on_each_member's_sign": {"agree": 5, "disagree": 0}, "on_each_pair's_order": {"agree": 10, "disagree": 0}, "mean_difference": -5.4, "mean_absolute_difference_as_percent_of_the_mean_size": 4.5, "mean_absolute_difference_in_changes_between_members_as_percent_of_their_mean_size": 12.7}, "r²SCAN-D4 against ωB97M-V": {"on_each_member's_sign": {"agree": 5, "disagree": 0}, "on_each_pair's_order": {"agree": 10, "disagree": 0}, "mean_difference": -5.66, "mean_absolute_difference_as_percent_of_the_mean_size": 3.6, "mean_absolute_difference_in_changes_between_members_as_percent_of_their_mean_size": 11.4}, "ωB97M(2) against ωB97M-V": {"on_each_member's_sign": {"agree": 5, "disagree": 0}, "on_each_pair's_order": {"agree": 10, "disagree": 0}, "mean_difference": 6.44, "mean_absolute_difference_as_percent_of_the_mean_size": 3.6, "mean_absolute_difference_in_changes_between_members_as_percent_of_their_mean_size": 12.2}, "CCSD(T) against ωB97M-V": {"on_each_member's_sign": {"agree": 5, "disagree": 0}, "on_each_pair's_order": {"agree": 10, "disagree": 0}, "mean_difference": 6.56, "mean_absolute_difference_as_percent_of_the_mean_size": 4.3, "mean_absolute_difference_in_changes_between_members_as_percent_of_their_mean_size": 12.9}}}]}